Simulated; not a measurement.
{"formula": "C20H20AgF6N4P", "space_group": "I-4", "property": "band gap", "method": {"name": "HSE06, without phonons or spin–orbit coupling, but for the values that name the coupling", "program": "dft", "known_error": "In our tests on crystals of molecules or rare-gas atoms, HSE06's gap was 2 to 4.6 eV narrower than our G₀W₀'s and 3.8 narrower than one measured band gap, though 0.3 above one edge of absorption."}, "structure": {"cell": {"a": 13.404, "c": 5.838}, "sites": [["Ag", "2a", 0, 0, 0], ["C", "8g", 0.0657, 0.2174, 0.8347], ["C", "8g", 0.0962, 0.2912, 0.6838], ["C", "8g", 0.0957, 0.8533, 0.3711], ["C", "8g", 0.1543, 0.2642, 0.4961], ["C", "8g", 0.1647, 0.8194, 0.5303], ["P", "2c", 0, 0.5, 0.25], ["N", "8g", 0.0893, 0.1208, 0.8076], ["H", "8g", 0.0199, 0.2358, 0.9822], ["H", "8g", 0.0175, 0.8343, 0.3866], ["H", "8g", 0.0738, 0.3678, 0.7121], ["H", "8g", 0.1399, 0.7741, 0.6726], ["H", "8g", 0.1774, 0.3199, 0.3724], ["F", "4f", 0, 0.5, 0.5261], ["F", "8g", 0.0211, 0.6191, 0.2495]], "relaxed_in": "r²SCAN+rVV10", "starting_structure": "a measured one from the Crystallography Open Database"}, "values": {"band_gap_eV": 4.08, "gap_type": "direct", "valence_top_at": "Γ", "conduction_bottom_at": "Γ", "least_direct_gap_eV": 4.08, "band_gap_with_spin_orbit_eV": 4.05}, "ground_state": {"method": "r²SCAN+rVV10", "program": "dft", "energy_above_hull_meV_per_atom": 207, "band_gap_eV": 2.82, "magnetic_order": "none"}, "notes_on_the_results": {"notes": ["The gap with spin–orbit coupling is HSE06's, less the 0.03 eV that the coupling takes from the gap in r²SCAN on this structure.", "The remaining notes are on the crystal's structure and ground state.", "Its volume ends 6% smaller than in the measured structure from which it began. The calculation leaves out thermal and zero-point expansion."]}, "run_times": {"this_property": ["HSE06 single point with band energies (52 atoms, 24 k-points, bands at 2 k-points): 37 s on 16 vCPUs (AMD EPYC).", "r²SCAN single point (52 atoms, 24 k-points): 19 s on 4 vCPUs (AMD EPYC).", "r²SCAN single point (52 atoms, 81 k-points): 12 s on 16 vCPUs (AMD EPYC).", "r²SCAN single point with band energies, 2 runs (52 atoms, 24 k-points): 14 s (bands at 24 k-points) and 18 s (bands at 38 k-points) on 16 vCPUs (AMD EPYC).", "r²SCAN+SOC single point with band energies (52 atoms, 24 k-points, with a search for the band edges over many further k-points): 80 s on 16 vCPUs (AMD EPYC).", "Together these used 44 vCPU-minutes.", "Of these, the runs added for a study of the band edges with spin–orbit coupling (methods run: r²SCAN, r²SCAN+SOC) used 34 vCPU-minutes.", "A calculation may also rest on runs that weren't added for it."]}}